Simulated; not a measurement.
{"formula": "Cr2B", "space_group": "Fddd", "property": "vacancy", "of": {"defect": "Cr vacancy", "site": ["Cr", "16g", 0.125, 0.125, 0.5412], "charge": 0}, "method": {"name": "r²SCAN supercell, relaxed in a fixed cell", "program": "dft", "known_error": "In 25 pure metals the vacancy's energy was 0.3 eV from the measured one on average and up to 1.1 eV off; no alloy or metallic compound was checked, and of magnetic compounds only two oxides, whose O vacancies were 0.3 and 0.9 eV too high."}, "notes": ["It is in an antiferromagnetic supercell of 96 atoms that repeats every 9.7 Å.", "An element's sites are numbered in the order in which the structure lists them.", "The remaining notes are on the crystal's structure and ground state.", "r²SCAN puts the magnetic metals Cr, Fe and Co too low in energy beside many of their compounds, so one that has been made can seem unstable, most of all where that element is among its competing phases.", "r²SCAN can give a metal moments that are too large, or that the real one lacks, and can choose the wrong order."], "caution": "Some of these results are doubtful; see the notes after them.", "values": {"formation_energy_with_its_atom_put_in_its_element_eV": 3.01, "the_same_with_no_atom_moved_eV": 3.16, "element_as": "antiferromagnetic bcc Cr (space group Im-3m)", "change_of_net_moment_muB": 1.1}, "structure": {"origin_choice": 2, "cell": {"a": 4.228, "b": 7.338, "c": 14.582}, "sites": [["Cr", "16f", 0.125, 0.2908, 0.125], ["Cr", "16g", 0.125, 0.125, 0.5412], ["B", "16g", 0.125, 0.125, 0.2505]], "relaxed_in": "r²SCAN", "starting_structure": "a calculated one from the Materials Project"}, "ground_state": {"method": "r²SCAN", "program": "dft", "energy_above_hull_meV_per_atom": 58, "magnetic_order": "antiferromagnetic"}, "notes_on_the_results": {"notes": ["Of the sites that DFT relaxed, the cheapest is Cr2.", "Relaxing moves the nearest atoms: 4 B by between 0.06 Å inwards and 0.05 Å outwards; 3 Cr by 0.06 Å inwards on average.", "A learned potential (PET-OMat) gave DFT its first guesses, and found no other low minimum by pushing the atoms around this vacancy. Also relaxed: Cr1, 0.04 eV higher (its largest move is B's 0.11 Å).", "The crystal lies above a mixture that has elemental Cr, so Cr's chemical potential in it may be above the element's, which would raise the energy by as much.", "The remaining notes are on the crystal's structure and ground state.", "In its magnetic order, a distortion shifts atoms by up to 0.02 Å, which is averaged out in the structure that is given."]}, "run_times": {"this_property": ["The learned potential PET-OMat, relaxations of a supercell with a vacancy (95 atoms, 2 defect positions): 54 s on 16 vCPUs (AMD EPYC).", "r²SCAN relaxation in a fixed cell, 3 runs (24 k-points, spin-polarised): from 7.3 min (96 atoms, 5 steps) to 12 min (95 atoms, 8 steps) on 16 vCPUs (AMD EPYC), summing to 28 min.", "r²SCAN single point, 4 runs (spin-polarised): from 19 s (12 atoms, 192 k-points) to 5.8 min (95 atoms, 24 k-points) on 16 vCPUs (AMD EPYC), summing to 14 min.", "r²SCAN single point, 3 runs (160 k-points, spin-polarised): from 16 min to 20 min (both of those: 95 atoms) on 32 vCPUs (AMD EPYC), summing to 53 min.", "Together these used 39 vCPU-hours.", "Its runs, timed or not, include those on the perfect crystal, but not any shared ones behind its element's energy."]}}